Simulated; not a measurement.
{"formula": "Cs3HgMn2Br9", "space_group": "R3m", "property": "relaxed structure and formation energy", "method": {"name": "r²SCAN+U+rVV10 (U = 1.7 eV on Mn)", "program": "dft", "known_error": "On oxides and halides with a U in our tests, it missed measured formation enthalpies by 0.03 eV per atom and volumes by 2% on average. Its competing phases and elements may have used any of our builds. Put on one zero, their energies agreed within 0.13 meV per atom in nine of ten, but about one magnetic run in fifty ended in another state."}, "notes": ["A learned potential took the relaxation's first steps, and DFT finished it. No distortion of lower symmetry was looked for, except any that an order of spins or orbitals brings, so the crystal may be unstable against one.", "The values with spin–orbit coupling rest on a further run, with no atom moved and the spins started along c. All the others leave it out.", "The hull is built from a list of measured and predicted phases of these elements, in the same method. Most of those were relaxed by a learned potential and then loosely by DFT, which in a few left the potential's cell as it was.", "The energies of the metals with a U, and of O₂, F₂ and Cl₂, each have a shift that is fitted to measured formation enthalpies.", "A label such as Cs1 counts that element's sites, in the structure's order.", "The formation energy is relative to bcc Cs, solid Hg, Mn's fitted energy and solid Br₂.", "Our list of phases has no other structure of this formula, so none was compared.", "Its gap is called direct or indirect in the zone of the magnetic cell, which is twice as large as the crystal's primitive cell and folds its bands.", "In our tests on five chlorides and bromides, the gap in r²SCAN with a U was up to 1.5 eV too narrow.", "r²SCAN+U+rVV10 can choose the wrong magnetic order, or give one to a crystal that really has none."], "values": {"formation_energy_eV_per_atom": -1.48, "energy_above_hull_meV_per_atom": 11, "band_gap_eV": 1.76, "gap_is_direct": true, "least_direct_gap_eV": 1.76, "density_g_per_cm3": 4.82, "volume_Å3_per_atom": 32.78, "magnetic_order": "antiferromagnetic", "kind_of_order_is_decided_in_this_method": true, "net_moment_μB_per_formula_unit": 0.0, "formation_energy_with_spin_orbit_eV_per_atom": -1.475, "band_gap_with_spin_orbit_eV": 1.73, "dimensions_of_bonding": 3, "is_polar": true, "nearest_neighbours_Å": {"Mn–Br": 2.66, "Hg–Br": 2.77, "Cs–Br": 3.82}, "neighbours": {"Cs1 and Cs2": "12 Br at 3.82 to 3.97 Å", "Cs3": "12 Br (6 at 3.82, 3 at 3.87 and 3 at 3.91 Å) [CsBr₁₂ anticuboctahedron]", "Hg": "6 Br (3 at 2.77 and 3 at 2.81 Å) [HgBr₆ octahedron, angles 86 to 92°]", "Mn1": "6 Br (3 at 2.70 and 3 at 2.71 Å) [MnBr₆ octahedron]", "Mn2": "6 Br (3 at 2.66 and 3 at 2.68 Å) [MnBr₆ octahedron]", "Br1": "2 Mn at 2.68 and 2.71 Å (74° apart) and 4 Cs (2 at 3.82, 1 at 3.93 and 1 at 3.97 Å)", "Br2 and Br3": "1 Mn at 2.66 to 2.70 Å, 1 Hg at 2.77 to 2.81 Å (Mn–Br–Hg 73 to 179°) and 4 Cs at 3.82 to 3.97 Å"}, "shortest_distances_of_other_pairs_Å": {"Mn–Mn": 3.25, "Hg–Mn": 3.29}, "lowest_mixture_of_other_formulas": [{"formula": "CsMnBr3", "space_group": "P6_3/mmc", "share_of_atoms": 0.667, "formation_energy_eV_per_atom": -1.643, "structure_is_from": "the Materials Project"}, {"formula": "CsHgBr3", "space_group": "C2/c", "share_of_atoms": 0.333, "formation_energy_eV_per_atom": -1.186, "structure_is_from": "the Materials Project"}], "energy_above_that_mixture_meV_per_atom": 11}, "structure": {"cell": {"a": 7.649, "c": 29.12}, "sites": [["Cs", "3a", 0, 0, 0], ["Cs", "3a", 0, 0, 0.2222], ["Cs", "3a", 0, 0, 0.4461], ["Hg", "3a", 0, 0, 0.6089], ["Mn", "3a", 0, 0, 0.7219], ["Mn", "3a", 0, 0, 0.8337], ["Br", "9b", 0.1621, 0.8379, 0.7785], ["Br", "9b", 0.1667, 0.8333, 0.3354], ["Br", "9b", 0.1707, 0.8293, 0.5539]], "relaxed_in": "r²SCAN+U+rVV10 (U = 1.7 eV on Mn)", "before_relaxation": {"source": "a calculated one, made by putting other elements into a structure from the Materials Project or the Crystallography Open Database and relaxing it with the learned potential PET-OMat", "space_group": "R3m", "cell": {"a": 7.873, "c": 29.564}, "sites": [["Cs", "3a", 0, 0, 0], ["Cs", "3a", 0, 0, 0.225], ["Cs", "3a", 0, 0, 0.45], ["Hg", "3a", 0, 0, 0.6096], ["Mn", "3a", 0, 0, 0.7235], ["Mn", "3a", 0, 0, 0.836], ["Br", "9b", 0.1559, 0.8441, 0.7814], ["Br", "9b", 0.1714, 0.8286, 0.3384], ["Br", "9b", 0.173, 0.827, 0.5553]]}}, "notes_on_the_results": {"notes": ["Through its 6 Br, Hg shares a face with 1 Mn, and corners with 3 Mn. Through its 6 Br, Mn1 shares faces with 1 Hg and 1 Mn. Through its 6 Br, Mn2 shares a face with 1 Mn, and corners with 3 Hg. That count leaves out Cs.", "Occupations of the d shells' natural orbitals, out of 1 for each spin, with U = 1.7 eV on Mn: Mn1, majority 1.00 × 5 and minority 0.10 × 2, 0.03, 0.02 × 2; Mn2, majority 1.00 × 3, 0.99 × 2 and minority 0.11 × 2, 0.03 × 3."]}, "run_times": {"relaxation_and_ground_state": ["r²SCAN+U+rVV10 single point, 5 runs (15 atoms, spin-polarised): from 24 s (25 k-points, light settings) to 36 s (25 k-points) on 4 vCPUs (Intel Xeon), summing to 2.4 min.", "r²SCAN+U+rVV10 single point, 10 runs (spin-polarised): from 11 s (30 atoms, 16 k-points, light settings) to 63 s (30 atoms, 64 k-points) on 16 vCPUs, summing to 4.0 min.", "r²SCAN+U+rVV10 relaxation (15 atoms, 25 k-points, spin-polarised, 6 steps): 22 s on 16 vCPUs (Intel Xeon).", "r²SCAN+U+rVV10 single point with band energies, 3 runs (30 atoms, spin-polarised): from 46 s (9 k-points, bands at 9 k-points) to 5.6 min (64 k-points, bands at 42 k-points) on 16 vCPUs (Intel Xeon), summing to 7.9 min.", "r²SCAN+U+rVV10+SOC single point with band energies (30 atoms, 9 k-points, bands at 9 k-points): 1.9 min on 16 vCPUs (Intel Xeon).", "Together these used 3.9 vCPU-hours."]}}